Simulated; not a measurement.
{"material": "amorphous Ga₂O₃", "defect": "Nb in place of Ga", "method": "These results are calculated by density functional theory, in the hybrid HSE06 unless a key names another functional. The film is modelled by 6 periodic cells, with no surface, which were chosen from 8 for a low energy and a wide gap. First the learned potential PET-MAD-S 1.6 quenched them from the melt at about 50 K/ps, with springs to keep hot anions from pairing. r²SCAN then aged each by keeping whichever of over 100 local disturbances lowered it, and r²SCAN+rVV10 relaxed it to zero stress. Plain r²SCAN then relaxed its atoms once more. Each site is a random Ga atom of a cell. The film only relaxes about the defect, and isn't melted or annealed with it, so an impurity that was there during growth may be bonded otherwise. Our plane-wave PAW DFT code relaxed each charge at fixed volume and spin, first in r²SCAN (500 eV) from distorted starts and from the neighbouring charges' structures, and then in HSE06 (450 eV) from the best of those, at the k-point (¼, ¼, ¼), with Γ too for the band edges. Spin–orbit coupling and zero-point motion are left out. Charged cells have Kumagai and Oba's correction, and vertical levels that of Gake et al., both in our own code, with the film's dielectric constants from perturbation theory in r²SCAN, at Γ in one to three of its cells.", "known_error": "In our tests, mostly on vacancies, H and main-group guests in oxides and nitrides, a site's thermodynamic level in HSE06 moved by 0.05 eV in VASP at the same structures (root mean square), by 0.2 in a cell four times as large, and by 0.2 with 60% more starts, which moved a mean of six sites by 0.1. Most hardly moved, and a few by 1 eV or more. Those starts moved HSE06's vertical levels by 0.4 eV, and formation energies in both HSE06 and r²SCAN by 0.2, apart from two sites in Si₃N₄. Where we compared them, HSE06's gaps of such cells lay from about 1.5 eV under measured ones (SiO₂ and AlN) to about 1 over (Nb₂O₅), so whether a level near an edge is in a real film's gap isn't settled.", "check_against_measurements": "In HSE06, eleven vertical levels in amorphous oxides were 0.9 eV from measured absorption, photoemission and detrapping energies (root mean square), which misses our bar of 0.6, though an absorption also has the attraction that these leave out. The error in a change was 1.2 eV, against 2.1 for predicting none. HSE06's thermodynamic levels in two silicate glasses failed against redox potentials in melts: under 80% of pairs were in order, and changes were worse than predicting none. A melt compensates each charge and these cells don't, and the errors follow the defect's charge, by about 1 eV for each unit.", "definitions": "A level is the Fermi level at which two relaxed charges are equal in energy, whatever barrier lies between them. A vertical level keeps the atoms of its first charge, and has no attraction between electron and hole. Each method's edges are its own highest filled and lowest empty levels of the same cell with nothing added. They can be tail states, and they and the film's own traps can lie on the miscoordinated atoms that a fast quench leaves. U is the level at which a charge gains an electron less that at which it loses one. It is given only at sites where every carrier is on or beside the defect, and the spin on the Nb changes in both steps with no bond between anions made or broken, so its mean needn't be the difference of the mean levels. A carrier counts as spread if under about half of it lies in a sphere of 15 atoms' volume. So small a cell can't hold a shallow, hydrogen-like state. A state with no unpaired electron is spin-restricted. Each method has its own state of each charge, which is the lowest that it found, except that one with a spread carrier has to be 0.7 eV lower to count, and one with a carrier trapped elsewhere 0.5 eV. Charges that weren't tried can be lower, as the film itself can trap further carriers. A bond is any contact within 0.45 Å of the covalent radii's sum that no third atom bridges at over 80°. Formation energies have the Fermi level at the method's own valence edge, and exchange atoms with bcc Nb and α-Ga. They leave out what the glass itself gained, where undoing the defect shows a gain. If the Nb held all the change, its formal valence would be the charge plus 3. An atom's spin or share is that in its Voronoi cell.", "charges_tried": ["+2", "+1", "0", "−1"], "site": "5 of 6", "place_angstrom": [4.33, 2.37, 3.46], "bonds_of_the_Ga_that_was_there_in_r2scan": "O at 1.87, O at 1.90, O at 1.92, O at 1.96, O at 1.97 Å", "the_host_cells_atoms_by_number_of_bonds_in_r2scan": {"Ga": {"4": 17, "5": 22, "6": 3}, "O": {"2": 1, "3": 54, "4": 8}}, "structure_before_relaxing_made_from_the_r2scan_host": {"lattice_angstrom": [[10.882, 0.037, -0.084], [0.038, 10.499, -0.013], [-0.081, -0.012, 10.532]], "positions_angstrom": {"Ga1": [6.39, 2.27, 8.42], "Ga2": [7.03, 3.82, 4.78], "Ga3": [2.25, 4.35, 4.91], "Ga4": [0.13, 8.71, 8.74], "Ga5": [3.5, 2.39, 10.21], "Ga6": [4.71, 9.32, 2.86], "Ga7": [4.74, 5.57, 3.38], "Ga8": [6.81, 8.85, 5.44], "Ga9": [7.49, 9.39, 2.06], "Ga10": [9.65, 9.71, 4.56], "Ga11": [5.75, 0.45, 0.28], "Ga12": [3.3, 2.16, 6.96], "Ga13": [8.71, 1.4, 6.09], "Ga14": [9.72, 4.22, 1.78], "Ga15": [6.18, 3.78, 1.15], "Ga16": [8.01, 6.52, 3.33], "Ga17": [10.08, 4.19, 5.67], "Ga18": [5.25, 7.58, 8.38], "Ga19": [0.63, 6.13, 3.08], "Ga20": [3.73, 9.44, 6.24], "Ga21": [3.18, 7.29, 1.44], "Ga22": [5.77, 1.2, 5.47], "Ga23": [9.52, 2.74, 8.77], "Ga24": [3.07, 5.84, 9.56], "Ga25": [6.02, 7.25, 0.77], "Ga26": [4.87, 4.76, 6.8], "Ga27": [2.9, 10.19, 8.76], "Ga28": [0.58, 1.2, -0.06], "Ga29": [8.49, 0.08, 9.2], "Ga30": [8.65, 1.69, 1.49], "Ga31": [2.4, 0.4, 1.94], "Ga32": [0.32, 1.85, 3.88], "Ga33": [8.45, 7.88, 9.49], "Ga34": [7.88, 5.08, 9.71], "Ga35": [0.38, 5.89, -0.16], "Ga36": [10.35, 8.97, 1.28], "Ga37": [7.83, 6.4, 6.58], "Ga38": [0.29, 7.05, 6.09], "Ga39": [1.63, 9.01, 3.83], "Ga40": [1.24, 3.59, 8.26], "Ga41": [2.48, 4.13, 1.76], "O42": [3.3, 8.77, 4.62], "O43": [4.2, 0.75, 2.54], "O44": [6.68, 0.57, 9.2], "O45": [1.09, 10.23, 9.18], "O46": [3.31, 4.25, 0.1], "O47": [1.93, 6.86, 0.17], "O48": [5.47, 10.03, 6.07], "O49": [6.59, 7.87, 9.62], "O50": [7.78, 3.4, 8.97], "O51": [6.71, 4.86, 6.34], "O52": [6.95, 1.89, 6.66], "O53": [4.81, 3.92, 2.36], "O54": [4.06, 1.87, 5.28], "O55": [8.02, 7.46, 4.92], "O56": [10.19, 2.4, 2.28], "O57": [9.59, 5.05, 0.06], "O58": [0.23, 2.86, 9.76], "O59": [0.67, 10.34, 1.18], "O60": [6.36, 7.61, 6.83], "O61": [7.96, 3.42, 1.56], "O62": [9.43, 1.32, -0.16], "O63": [10.18, 0.94, 4.99], "O64": [4.86, 3.08, 7.71], "O65": [0.5, 3.53, 4.64], "O66": [2.97, 9.03, 2.12], "O67": [3.84, 8.72, 7.99], "O68": [7.64, 7.46, 1.82], "O69": [0.21, 8.63, 5.06], "O70": [11.5, 7.93, 2.47], "O71": [10.33, 7.66, 10.18], "O72": [4.34, 5.92, 8.11], "O73": [3.88, 0.43, 10.1], "O74": [8.68, 3.15, 5.12], "O75": [9.2, 9.07, 8.25], "O76": [1.01, 7.71, 7.57], "O77": [4.12, 4.98, 5.07], "O78": [0.69, 4.83, 1.65], "O79": [2.37, 3.75, 6.66], "O80": [9.24, 1.18, 7.84], "O81": [6.21, 2.33, 4.04], "O82": [9.22, -0.9, 2.78], "O83": [6.7, 5.23, 3.6], "O84": [2.81, 5.82, 2.65], "O85": [6.5, 5.37, 0.25], "O86": [10.45, 3.56, 7.34], "O87": [1.27, 6.02, 4.84], "O88": [5.7, 9.27, 1.15], "O89": [4.94, 7.18, 2.47], "O90": [2.6, 3.2, 3.38], "O91": [2.5, 2.25, 8.68], "O92": [1.51, 0.41, 3.61], "O93": [8.66, 9.34, 0.27], "O94": [6.35, 9.35, 3.68], "O95": [9.68, 5.94, 6.08], "O96": [2.8, 0.35, 7.02], "O97": [7.14, 0.73, 1.64], "O98": [4.34, 7.11, -0.1], "O99": [8.36, 6.29, 8.43], "O100": [9.62, 5.59, 3.08], "O101": [5.41, 2.44, 10.53], "O102": [2.17, 1.97, 0.94], "O103": [1.34, 5.28, 8.9], "O104": [8.18, 10.11, 5.59], "Nb105": [4.33, 2.37, 3.46]}}, "gap_in_hse06_ev": 3.75, "gap_in_r2scan_ev": 2.52, "levels": [{"charges": "+2/+1", "above_valence_edge_in_hse06_ev": 3.38, "below_conduction_edge_in_hse06_ev": 0.38, "above_valence_edge_in_r2scan_ev": 2.63}, {"charges": "+1/0", "above_valence_edge_in_hse06_ev": 4.33, "below_conduction_edge_in_hse06_ev": -0.58, "above_valence_edge_in_r2scan_ev": 3.2, "notes_on_hse06": ["Here it lies above the conduction edge, so charge 0 is at best metastable."]}, {"charges": "0/−1", "above_valence_edge_in_hse06_ev": null, "below_conduction_edge_in_hse06_ev": null, "notes_on_hse06": ["Here there is no value, as a carrier is spread over the cell at charge −1."]}], "vertical_levels": [{"from_charge": "+1", "to_charge": "+2", "above_valence_edge_in_hse06_ev": 2.03, "below_conduction_edge_in_hse06_ev": 1.73}, {"from_charge": "0", "to_charge": "+1", "above_valence_edge_in_hse06_ev": 2.08, "below_conduction_edge_in_hse06_ev": 1.67}], "u_by_charge_in_hse06_ev": {"+1": 0.95}, "states_in_hse06": [{"charge": "+2", "unpaired_electrons": 0, "lowest_of_the_charges_tried_at_fermi_levels": "below 3.38 eV", "formation_energy_in_r2scan_ev": -5.49, "correction_included_in_hse06_ev": 0.8, "bonds_of_the_added_Nb": "O at 1.81, O at 1.83, O at 1.94, O at 1.99, O at 2.02 Å", "unpaired_electrons_tried_in_either_method": [0], "starts": {"HSE06": 1, "r²SCAN": 7}, "largest_force_ev_per_angstrom": 0.044, "relaxed_positions_of_atoms_that_moved_over_0.15_angstrom": {"Ga1": [6.52, 2.23, 8.14], "Ga6": [4.7, 9.16, 2.91], "Ga13": [8.84, 1.5, 6.06], "Ga22": [6.3, 0.76, 5.07], "Ga31": [2.29, 0.27, 1.84], "Ga41": [2.45, 4.28, 1.75], "O52": [6.98, 1.98, 6.35], "O89": [5.0, 7.25, 2.6], "O94": [6.28, 9.62, 3.8], "O101": [5.3, 2.37, 10.75], "O104": [8.08, 10.23, 5.47]}}, {"charge": "+1", "unpaired_electrons": 1, "carriers": "on or beside the defect", "lowest_of_the_charges_tried_at_fermi_levels": "above 3.38 eV", "formation_energy_in_r2scan_ev": -2.86, "correction_included_in_hse06_ev": 0.3, "bonds_of_the_added_Nb": "O at 1.84, O at 1.98, O at 2.01, O at 2.04, O at 2.05 Å", "atoms_with_most_spin": [{"atom": "Nb105", "spin": 0.78}], "unpaired_electrons_tried_in_either_method": [1], "starts": {"HSE06": 2, "r²SCAN": 9}, "largest_force_ev_per_angstrom": 0.015, "relaxed_positions_of_atoms_that_moved_over_0.15_angstrom": {"Ga6": [4.7, 9.13, 2.89], "Ga31": [2.29, 0.27, 1.87]}}, {"charge": "0", "unpaired_electrons": 0, "carriers": "on or beside the defect", "formation_energy_in_r2scan_ev": 0.34, "bonds_of_the_added_Nb": "O at 1.86, O at 1.99, O at 2.02, O at 2.04, O at 2.23, O at 2.46, Ga at 2.49 Å", "other_minima": [{"uncorrected_energy_over_this_in_hse06_ev": -0.15, "unpaired_electrons": 2, "carriers": "some away from the defect"}, {"uncorrected_energy_over_this_in_hse06_ev": 0.44, "unpaired_electrons": 0, "carriers": "some spread over the cell"}], "unpaired_electrons_tried_in_either_method": [0, 2], "starts": {"HSE06": 4, "r²SCAN": 13}, "largest_force_ev_per_angstrom": 0.041, "relaxed_positions_of_atoms_that_moved_over_0.15_angstrom": {"Ga1": [6.67, 2.24, 7.98], "Ga7": [4.85, 5.75, 3.55], "Ga12": [3.45, 2.22, 6.96], "Ga13": [8.65, 1.42, 5.87], "Ga15": [6.29, 3.85, 1.52], "Ga22": [5.65, 1.0, 5.02], "Ga27": [2.93, 10.32, 8.69], "Ga31": [2.23, 0.25, 1.87], "Ga41": [2.65, 4.36, 1.82], "O43": [4.06, 0.59, 2.58], "O44": [6.63, 0.78, 9.22], "O50": [7.81, 3.48, 8.82], "O52": [6.82, 2.05, 6.06], "O53": [4.67, 4.33, 2.36], "O54": [4.07, 2.26, 5.19], "O59": [0.55, 10.26, 1.09], "O61": [8.11, 3.46, 1.29], "O65": [0.62, 3.4, 4.65], "O74": [8.78, 3.2, 5.01], "O77": [4.12, 5.15, 5.14], "O80": [8.72, 1.36, 7.72], "O81": [6.4, 2.89, 3.34], "O83": [6.75, 5.4, 3.72], "O84": [2.68, 6.02, 2.71], "O86": [10.55, 3.4, 7.24], "O87": [1.2, 5.9, 4.9], "O96": [2.9, 0.43, 6.92], "O101": [5.12, 2.33, 11.38], "O102": [2.1, 1.78, 0.87], "Nb105": [4.51, 2.28, 3.21]}}, {"charge": "−1", "unpaired_electrons": 1, "carriers": "some spread over the cell", "bonds_of_the_added_Nb": "O at 1.84, O at 1.98, O at 2.00, O at 2.04, O at 2.05 Å", "atoms_with_most_spin": [{"atom": "Nb105", "spin": 0.78}], "other_minima": [{"uncorrected_energy_over_this_in_hse06_ev": 0.22, "unpaired_electrons": 1}, {"uncorrected_energy_over_this_in_hse06_ev": 0.54, "unpaired_electrons": 3}], "unpaired_electrons_tried_in_either_method": [1, 3], "starts": {"HSE06": 5, "r²SCAN": 13}, "largest_force_ev_per_angstrom": 0.02, "relaxed_positions_of_atoms_that_moved_over_0.15_angstrom": {"Ga6": [4.69, 9.12, 2.92], "Ga22": [5.83, 1.24, 5.6], "Ga31": [2.29, 0.27, 1.86], "Nb105": [4.37, 2.26, 3.37]}}]}